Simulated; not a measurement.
{"material": "amorphous SiO₂/largely crystalline HfO₂ with an oxide layer of 75% Lu and 25% Pm", "family": "dipole layers between amorphous silica and largely crystalline hafnia", "design": {"dopant": "Pm", "codopant": "Lu", "share": 75}, "added_cations_1e14_per_cm2": {"Lu": 5.44, "Pm": 1.81}, "method": "Learned potentials made this structure. NEP89 quenched the two films, and PET-MAD relaxed them, and then, with every mass set to 25 u, melted the middle of the stack at 5000 K, held it at 3200 K for 4.5 ps, cooled it to 1400 K in 9 ps and then to 100 K, and relaxed it. r²SCAN in our DFT code at 500 eV (PAW, Γ point, dipole correction) then relaxed it for up to 12 steps, towards 0.12 eV/Å. Atoms tagged 0 stayed where the potentials put them, and those tagged 2 moved as one body. The undoped stacks' and crystalline oxides' values were calculated beforehand in our DFT code, with the same PAW files. A threshold shift is the vacuum step of a blank, which is the same stack with a layer of HfO₂, less this stack's. The learned potential is poor for open 4f shells, so it melted La in place of Pm, and only the DFT relaxation tells the two apart. There Pm is trivalent, with its 4f electrons held in the core, so their levels are left out of the gap.", "check_against_measurements": "This method missed its check: for six elements, differences between mean shifts were 0.32 V off, where 0.25 was allowed and predicting no change gives 0.44. That supports a large change's direction, and not its size. The other quantities are unchecked. No measured shift was compared for Lu. No measured shift was compared for Pm.", "limits": "There is no silicon channel, gate metal or fixed charge, and the layer was put at the interface by hand. The potentials have no explicit long-range electrostatics. PET-MAD's energies favour large dipoles more than r²SCAN's do, so it probably exaggerates differences between layers. The slab's free faces can set its gap. The melt's height is fixed by an assumed volume for each oxide, which the added thickness mostly repeats.", "note": "This is one small glass. Its step scatters from glass to glass by 0.6 to 1.2 V, depending on the layer, so only the mean of many is a prediction. A state's shares are as our DFT code divides it among the atoms, and another division would give other shares.", "caution": "Some of these results are doubtful; see the notes after them.", "zero_of_the_shifts": "The blank only adds HfO₂ to HfO₂, which should shift nothing, yet its vacuum step lies 0.26 ± 0.05 V from that of the stack with no layer, for an unknown cause. So the zero of these shifts is unsure by about that much, and those from the blank were mostly more negative than the measured ones.", "threshold_shift_of_all_cells_V": {"mean": -0.288, "standard_error": 0.068, "cells": 128, "mean_from_the_stack_with_no_layer": -0.024}, "r2SCAN": {"vacuum_step_hafnia_less_silica_eV": -1.035, "slab_gap_eV": 4.074, "highest_filled_state_shares": {"O": 0.91, "Si": 0.0, "Hf": 0.03, "Lu": 0.05, "Pm": 0.0}, "lowest_empty_state_shares": {"O": 0.39, "Si": 0.0, "Hf": 0.61, "Lu": 0.0, "Pm": 0.0}, "threshold_shift_V": -0.353, "largest_force_left_eV_per_angstrom": 0.027, "dopants": {"Lu": {"effective_coordination_number": 5.31, "oxygen_bond_angstrom": 2.209, "share_of_its_oxygens_on_Si": 0.39, "share_of_its_oxygens_on_Hf": 0.68}, "Pm": {"effective_coordination_number": 4.67, "oxygen_bond_angstrom": 2.324, "share_of_its_oxygens_on_Si": 0.5, "share_of_its_oxygens_on_Hf": 0.4}}, "Si_O_Si_bridges": 42, "oxygens_on_one_Si": 12, "O_O_bonds": 0}, "structure_from_the_learned_potentials": {"cell_angstrom": [10.5, 10.5, 29.0], "elements": "O O O Si O O Si Si O O O O O O Si O O Si Si O O O Si O O Si Si Si Si O O O Si Si O O O O O O O O O Si O Si O O O O O O Si Si Si O Si O Si O Si O O Si O Si Si O O O O O O O Hf O O O Hf O O O Hf O O O O Hf Hf Hf O Hf Hf Hf O Hf Hf O Hf O Hf Hf O O O Hf Hf O O O O O Hf O O O Hf O O O Hf Hf O Hf O Hf Hf O O O O O O O O O Hf O O O O O O O O O O Lu Lu Pm O Lu O Lu Lu Pm O O O Lu O O O O", "tags": "00101011101100111000011000001111010101111000110011001100011111110000110021212221121112122211212111211121221221111212221222212111111222112222121211111111111111111111", "positions_angstrom": [[1.993, 1.491, 8.808], [4.124, 2.274, 7.411], [3.282, 7.56, 11.923], [9.264, 4.665, 5.887], [8.663, 9.126, 10.17], [5.684, 2.677, 5.38], [4.903, 8.932, 9.048], [3.828, 6.034, 11.644], [9.054, 2.14, 11.999], [8.797, 4.752, 7.442], [8.133, 9.646, 14.618], [0.957, 5.609, 9.407], [2.145, 7.383, 7.871], [10.11, 0.345, 8.564], [5.973, 6.209, 9.377], [2.176, 9.973, 11.965], [2.965, 3.623, 9.749], [0.971, 0.713, 7.801], [4.201, 2.12, 5.806], [4.209, 0.537, 5.443], [8.827, 8.846, 5.897], [2.45, 5.186, 11.617], [8.637, 10.423, 9.166], [0.707, 1.694, 6.518], [6.186, 9.282, 5.876], [2.077, 8.446, 6.639], [9.853, 7.606, 6.206], [4.667, 9.713, 6.264], [7.518, 1.606, 11.522], [6.045, 9.277, 10.168], [7.322, 0.431, 12.643], [6.572, 4.846, 8.725], [0.854, 7.152, 8.836], [9.071, 4.858, 13.975], [7.365, 2.613, 7.511], [4.679, 5.855, 10.284], [4.688, 10.034, 7.853], [3.5, 8.989, 9.808], [7.22, 8.382, 12.37], [1.126, 8.085, 10.18], [2.637, 9.978, 15.41], [10.065, 7.369, 7.833], [2.804, 2.816, 5.232], [7.881, 3.848, 8.428], [6.47, 2.755, 11.788], [9.438, 3.581, 11.263], [1.689, 9.894, 7.243], [1.978, 3.761, 7.509], [8.934, 4.693, 12.328], [5.394, 7.457, 8.452], [3.549, 8.567, 5.963], [7.71, 10.076, 7.9], [1.073, 10.02, 15.992], [1.713, 4.517, 10.354], [2.926, 2.761, 8.378], [8.186, 3.61, 5.214], [1.425, 3.113, 6.124], [7.827, 1.05, 10.027], [6.979, 9.551, 13.484], [6.968, 2.306, 14.882], [7.307, 8.413, 10.747], [4.388, 4.718, 20.222], [8.665, 3.62, 9.827], [2.449, 8.72, 11.016], [9.304, 6.249, 5.47], [7.235, 2.443, 5.888], [7.643, 9.903, 6.289], [7.726, 0.898, 5.598], [0.537, 3.567, 10.989], [4.774, 5.588, 12.861], [0.268, 4.088, 5.554], [0.856, 7.983, 5.655], [8.267, 4.809, 23.734], [4.14, 8.238, 20.207], [1.722, 3.056, 23.358], [6.064, 7.519, 16.574], [8.264, 1.31, 23.729], [0.251, 10.058, 21.972], [9.637, 8.307, 22.259], [4.444, 1.24, 20.113], [6.906, 8.389, 19.457], [0.249, 3.059, 21.97], [0.585, 6.644, 15.755], [9.604, 8.288, 20.153], [1.112, 0.004, 17.541], [2.974, 10.064, 21.774], [3.563, 6.554, 18.18], [1.723, 10.057, 23.36], [1.723, 6.556, 23.353], [6.974, 6.557, 23.361], [9.109, 4.94, 20.095], [1.814, 3.069, 19.791], [4.389, 8.309, 22.256], [3.227, 10.096, 19.618], [3.017, 8.309, 23.726], [0.158, 10.054, 19.315], [5.253, 7.607, 18.492], [8.244, 3.841, 17.516], [6.97, 3.057, 23.358], [0.168, 8.622, 16.066], [8.788, 3.118, 19.401], [0.023, 3.14, 16.526], [0.574, 1.308, 23.786], [0.421, 5.051, 16.832], [3.018, 4.807, 23.724], [9.637, 1.307, 22.258], [8.306, 6.816, 19.488], [5.826, 8.311, 23.786], [5.499, 3.056, 21.968], [4.258, 9.436, 18.013], [9.384, 1.175, 20.148], [5.74, 3.75, 17.555], [6.884, 5.364, 16.786], [2.976, 6.559, 21.77], [1.495, 5.014, 19.924], [5.502, 6.559, 21.972], [4.384, 1.307, 22.258], [0.576, 4.81, 23.784], [5.532, 9.424, 14.189], [8.225, 10.058, 21.775], [6.972, 10.058, 23.358], [9.635, 4.808, 22.259], [8.268, 8.307, 23.732], [5.037, 3.121, 19.339], [0.576, 8.305, 23.784], [2.465, 6.712, 19.768], [6.96, 2.023, 16.862], [6.98, 2.086, 19.174], [9.015, 9.897, 18.244], [4.864, 1.656, 16.616], [2.398, 6.609, 15.195], [8.224, 6.558, 21.776], [0.252, 6.557, 21.964], [5.825, 4.807, 23.783], [1.769, 2.658, 15.805], [0.156, 2.907, 18.619], [4.388, 4.807, 22.254], [5.823, 1.307, 23.784], [2.97, 3.053, 21.771], [3.016, 1.309, 23.734], [8.601, 6.836, 17.45], [8.221, 3.061, 21.774], [1.668, 0.937, 19.903], [5.504, 10.058, 21.965], [6.517, 5.96, 18.756], [3.999, 2.669, 14.106], [1.676, 8.628, 19.527], [7.49, 10.436, 19.619], [4.765, 10.209, 16.139], [4.44, 7.084, 14.64], [7.184, 6.876, 10.252], [8.201, 8.852, 16.633], [5.184, 5.033, 15.527], [3.751, 3.398, 16.207], [5.788, 3.717, 13.632], [2.326, 1.191, 13.635], [7.646, 5.108, 14.726], [6.765, 10.478, 17.155], [9.741, 3.462, 14.544], [8.872, 1.325, 14.376], [10.018, 6.138, 14.212], [0.361, 0.456, 14.822], [3.211, 3.061, 18.43], [9.003, 1.638, 16.469]]}, "structure_after_r2SCAN": {"cell_angstrom": [10.5, 10.5, 29.0], "elements": "O O O Si O O Si Si O O O O O O Si O O Si Si O O O Si O O Si Si Si Si O O O Si Si O O O O O O O O O Si O Si O O O O O O Si Si Si O Si O Si O Si O O Si O Si Si O O O O O O O Hf O O O Hf O O O Hf O O O O Hf Hf Hf O Hf Hf Hf O Hf Hf O Hf O Hf Hf O O O Hf Hf O O O O O Hf O O O Hf O O O Hf Hf O Hf O Hf Hf O O O O O O O O O Hf O O O O O O O O O O Lu Lu Pm O Lu O Lu Lu Pm O O O Lu O O O O", "tags": "00101011101100111000011000001111010101111000110011001100011111110000110021212221121112122211212111211121221221111212221222212111111222112222121211111111111111111111", "positions_angstrom": [[1.993, 1.491, 8.808], [4.124, 2.274, 7.411], [3.312, 7.592, 11.888], [9.264, 4.665, 5.887], [8.703, 9.091, 10.114], [5.684, 2.677, 5.38], [4.926, 8.904, 9.014], [3.849, 6.078, 11.566], [9.073, 2.115, 11.9], [8.797, 4.752, 7.442], [8.273, 9.654, 14.405], [0.964, 5.606, 9.394], [2.145, 7.383, 7.871], [10.11, 0.345, 8.564], [5.965, 6.203, 9.296], [2.226, 10.024, 11.868], [3.009, 3.638, 9.729], [0.971, 0.713, 7.801], [4.201, 2.12, 5.806], [4.209, 0.537, 5.443], [8.827, 8.846, 5.897], [2.479, 5.213, 11.582], [8.657, 10.4, 9.141], [0.707, 1.694, 6.518], [6.186, 9.282, 5.876], [2.077, 8.446, 6.639], [9.853, 7.606, 6.206], [4.667, 9.713, 6.264], [7.526, 1.602, 11.409], [6.074, 9.226, 10.133], [7.299, 0.402, 12.48], [6.555, 4.816, 8.696], [0.854, 7.152, 8.836], [9.251, 4.872, 13.781], [7.365, 2.613, 7.511], [4.63, 5.911, 10.162], [4.688, 10.034, 7.853], [3.52, 8.948, 9.756], [7.323, 8.299, 12.28], [1.135, 8.092, 10.166], [2.803, 10.009, 15.139], [10.065, 7.369, 7.833], [2.804, 2.816, 5.232], [7.881, 3.848, 8.428], [6.497, 2.771, 11.592], [9.504, 3.543, 11.17], [1.689, 9.894, 7.243], [1.978, 3.761, 7.509], [8.991, 4.698, 12.161], [5.43, 7.461, 8.358], [3.549, 8.567, 5.963], [7.71, 10.076, 7.9], [1.239, 10.0, 15.727], [1.748, 4.524, 10.33], [2.926, 2.761, 8.378], [8.186, 3.61, 5.214], [1.425, 3.113, 6.124], [7.846, 1.043, 9.938], [7.08, 9.515, 13.327], [7.133, 2.321, 14.632], [7.353, 8.355, 10.662], [4.606, 4.655, 19.918], [8.732, 3.577, 9.754], [2.471, 8.732, 10.973], [9.304, 6.249, 5.47], [7.235, 2.443, 5.888], [7.643, 9.903, 6.289], [7.726, 0.898, 5.598], [0.604, 3.518, 10.929], [4.887, 5.635, 12.705], [0.268, 4.088, 5.554], [0.856, 7.983, 5.655], [8.456, 4.743, 23.423], [4.327, 8.176, 19.903], [1.912, 2.99, 23.047], [6.266, 7.482, 16.3], [8.454, 1.243, 23.419], [0.44, 9.991, 21.662], [9.826, 8.24, 21.948], [4.646, 1.144, 19.801], [7.105, 8.358, 19.136], [0.438, 2.992, 21.66], [0.821, 6.635, 15.483], [9.795, 8.223, 19.851], [1.305, -0.039, 17.279], [3.163, 9.998, 21.464], [3.773, 6.47, 17.89], [1.912, 9.991, 23.05], [1.912, 6.489, 23.043], [7.163, 6.49, 23.051], [9.31, 4.884, 19.795], [1.974, 2.999, 19.517], [4.578, 8.243, 21.946], [3.39, 10.033, 19.318], [3.206, 8.243, 23.416], [0.33, 9.99, 19.032], [5.441, 7.554, 18.218], [8.435, 3.821, 17.243], [7.159, 2.99, 23.048], [0.354, 8.601, 15.781], [8.974, 3.074, 19.104], [0.209, 3.129, 16.257], [0.764, 1.242, 23.476], [0.651, 5.029, 16.547], [3.207, 4.74, 23.414], [9.826, 1.241, 21.948], [8.494, 6.756, 19.202], [6.015, 8.244, 23.476], [5.688, 2.99, 21.658], [4.407, 9.357, 17.712], [9.568, 1.123, 19.845], [5.936, 3.75, 17.3], [7.087, 5.344, 16.533], [3.165, 6.492, 21.46], [1.692, 4.952, 19.648], [5.691, 6.492, 21.661], [4.574, 1.24, 21.948], [0.765, 4.744, 23.473], [5.643, 9.334, 14.03], [8.414, 9.991, 21.465], [7.162, 9.991, 23.048], [9.824, 4.741, 21.948], [8.457, 8.241, 23.421], [5.207, 3.05, 19.027], [0.766, 8.238, 23.474], [2.652, 6.643, 19.458], [7.138, 2.021, 16.603], [7.162, 2.056, 18.885], [9.195, 9.851, 17.964], [5.023, 1.678, 16.444], [2.63, 6.629, 14.949], [8.413, 6.491, 21.465], [0.441, 6.49, 21.654], [6.014, 4.741, 23.473], [1.939, 2.612, 15.526], [0.339, 2.865, 18.33], [4.577, 4.741, 21.944], [6.012, 1.24, 23.474], [3.16, 2.986, 21.461], [3.205, 1.242, 23.424], [8.8, 6.779, 17.174], [8.41, 2.994, 21.464], [1.846, 0.873, 19.629], [5.693, 9.992, 21.655], [6.713, 5.932, 18.509], [4.18, 2.649, 13.91], [1.858, 8.55, 19.21], [7.657, 10.406, 19.317], [4.924, 10.24, 15.921], [4.681, 7.055, 14.472], [7.206, 6.831, 10.154], [8.337, 8.8, 16.396], [5.361, 5.032, 15.288], [3.9, 3.421, 15.971], [5.918, 3.738, 13.439], [2.477, 1.175, 13.504], [7.846, 5.144, 14.542], [6.925, 10.461, 16.9], [9.904, 3.457, 14.31], [9.032, 1.294, 14.146], [10.253, 6.116, 13.946], [0.519, 0.458, 14.586], [3.361, 3.015, 18.162], [9.168, 1.623, 16.233]]}, "notes_on_the_results": {"known_limit": "Where our DFT code holds a lanthanide's 4f shell in the core, it uses pslibrary's PAW files with an added f projector. That projector was set by agreement with VASP, so a repeat in VASP isn't wholly independent. "}, "run_times": ["melt and quench of 2 cells with the learned potential PET-MAD, 64 runs (164 atoms): 2,552 to 5,030 s each on 4 vCPUs (AMD EPYC, Intel Xeon).", "r²SCAN relaxation in our DFT code, 128 runs (164 atoms): 147 to 1,136 s each on 16 vCPUs (AMD EPYC, Intel Xeon).", "HSE06 single point in our DFT code, 4 runs (164 atoms): 464 to 1,301 s each on 16 vCPUs (AMD EPYC, Intel Xeon)."]}